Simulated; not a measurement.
{"formula": "Sr2MgPd2Al", "space_group": "Ibam", "property": "orbital make-up of the electronic states", "method": {"name": "r²SCAN, with Löwdin's projections of the states", "program": "our DFT code", "known_error": "In our tests on 61 crystals, our DFT code and VASP agreed within 0.05 eV on a centre and 1 point on a share nine times in ten, but another choice of orbitals often changes a share by 10 to 60% of itself, and typically moves a centre by 0.1 eV, or by 0.3 for an early metal's d and 0.7 for a metal's p."}, "notes": ["Our DFT code projects the states on free atoms' orbitals, made orthogonal by Löwdin's method, and our own script averages over energy, so counts and shares are approximate.", "A shell's centre is the mean energy of the middle 80% of its filled states, over all its element's atoms, and its marks are the means around their 10% and 90% points. Its count includes its share of the bonds, so a formally empty shell has one too.", "Energies are from the Fermi level, and states are counted down to −12 eV, or −17 for Al 3p. A shell may have gaps between its marks, so its centre is a mean and needn't be a level. Weight in a distant band can pull a mark far out, and the centre too.", "Densities of states are of both spins, and are converged to about 5%, except beside narrow peaks and in dips. Those at the Fermi level are averaged over about 0.1 eV, so beside a steep edge they take in its tail.", "The rest of the states lies in shells that aren't named, such as most elements' outer s, or in no orbital, as between the atoms. Most metals' empty p shells aren't projected on, so their neighbours' counts and shares take in part of that weight.", "The empty d shell of Sr is projected on for the shares, and not for the counts.", "The d shell of Sr is wide enough to take in part of the neighbours' states, so its weight at the Fermi level can be too high."], "values": {"filled_shells": {"Pd 4d": {"electrons_per_atom": 9.6, "centre_eV": -3.25, "lower_mark_eV": -4.0, "upper_mark_eV": -2.6}, "Al 3p": {"electrons_per_atom": 2.4, "centre_eV": -2.96, "lower_mark_eV": -5.4, "upper_mark_eV": -0.3}}, "states_at_the_fermi_level_per_eV_per_atom": 0.53, "mean_states_per_eV_per_atom_in_ranges_from_the_fermi_level": {"−1.5 to 0 eV": 0.42, "−0.3 to 0 eV": 0.5, "0 to 0.3 eV": 0.57, "0 to 1.5 eV": 0.61}, "shares_at_the_fermi_level_percent": {"Sr 4d": 34, "Al 3p": 25, "Pd 4d": 10, "the rest": 32}, "states_at_the_fermi_level_per_eV_per_atom_of_its_element": {"Sr 4d": 0.53, "Pd 4d": 0.16, "Al 3p": 0.78}}, "structure": {"cell": {"a": 6.184, "b": 15.565, "c": 6.243}, "sites": [["Sr", "8j", 0.25, 0.17, 0], ["Mg", "4a", 0, 0, 0.25], ["Pd", "8j", 0.2271, 0.4062, 0], ["Al", "4b", 0.5, 0, 0.25]], "relaxed_in": "r²SCAN", "starting_structure": "a calculated one from the Alexandria database"}, "ground_state": {"method": "r²SCAN", "program": "our DFT code", "energy_above_hull_meV_per_atom": 21, "magnetic_order": "none"}, "notes_on_the_results": {"notes": ["Within 1.5 eV of the Fermi level the density of states, per eV and atom and averaged over about 0.1 eV, is highest (0.91) at the upper end of that range. Within 1.5 eV of the Fermi level it is lowest (0.29) at −1.00 eV."]}, "run_times": {"this_property": ["Our DFT code, r²SCAN single point with density of states, 2 runs (12 atoms, 6×6×6 k-mesh, 12×12×12 k-mesh for the density of states): 40 to 43 s each on 16 vCPUs (AMD EPYC).", "Of these, the runs added for the analysis of the shells (methods run: r²SCAN) used 11 vCPU-minutes.", "Of these, the runs added for the analysis of the Fermi level (methods run: r²SCAN) used 11 vCPU-minutes.", "A calculation may also rest on runs that weren't added for it."]}}